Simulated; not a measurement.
{"formula": "AcGaRuO6", "space_group": "P-31c", "property": "Bader charges", "method": {"name": "r²SCAN, with Bader's analysis of the density", "program": "our DFT code", "known_error": "In our tests on over 100 crystals, our DFT code's and VASP's mean charges of an element differed by 0.01 e in the median, and by about 0.3 e at most, in perchlorates, where our DFT code's match a calculation with all the electrons."}, "notes": ["Sites are numbered by element in the order of the structure's list, and are given only where an element's atoms differ by 0.05 e or more.", "A range is over the atoms of one site, which the magnetic order or its distortion makes unlike.", "A Bader charge is not an oxidation state: in a salt it's usually smaller, and in an alloy it also counts how the atoms share the space.", "Our own script averages the atoms' charges, and gives any maximum of the density on a bond between two like atoms of a non-metal or metalloid to those atoms.", "The values leave out spin–orbit coupling.", "The remaining notes are on the crystal's structure and ground state.", "The magnetic orders were compared without spin–orbit coupling, which is strong on Ru, and can change which is lowest.", "r²SCAN can choose the wrong magnetic order, or give one to a crystal that really has none."], "caution": "The crystal's structure or ground state is in some doubt; see the notes after the results.", "values": {"mean_charges_e": {"Ga": 2.01, "Ac": 2.43, "Ru": 2.27, "O": -1.12}, "charges_of_unlike_sites_e": {"O": {"from": -1.15, "to": -1.06}}, "mean_basin_volumes_Å3": {"Ga": 6.9, "Ac": 22.5, "Ru": 9.4, "O": 14.0}}, "structure": {"cell": {"a": 5.165, "c": 10.64}, "sites": [["Ga", "2c", "1/3", "2/3", 0.25], ["Ac", "2b", 0, 0, 0], ["Ru", "2d", "2/3", "1/3", 0.25], ["O", "12i", 0.0085, 0.3903, 0.6471]], "relaxed_in": "r²SCAN", "starting_structure": "a calculated one from the Alexandria database"}, "ground_state": {"method": "r²SCAN", "program": "our DFT code", "energy_above_hull_meV_per_atom": 42, "magnetic_order": "antiferromagnetic"}, "notes_on_the_results": {"notes": ["The remaining notes are on the crystal's structure and ground state.", "In its magnetic order, a distortion strains the crystal by up to 2.4% and shifts atoms by up to 0.08 Å, which is averaged out in the structure that is given.", "The ground state's band edges weren't searched for again with spin–orbit coupling, so its gap with that may be too wide.", "Without a U, the gap in r²SCAN of a compound with moments on an open d shell can be several times too narrow."]}, "run_times": {"this_property": ["Our DFT code, r²SCAN single point with Bader charges (36 atoms, 90 k-points, spin-polarised): 1.9 min on 16 vCPUs (Intel Xeon)."]}}